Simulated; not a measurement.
{"formula": "Sr5(BO3)3Cl", "space_group": "C222_1", "property": "dielectric response", "method": {"name": "r²SCAN perturbation theory, at 0 K", "program": "dft", "known_error": "In our tests against measurements, in r²SCAN, electronic permittivities of main-group and closed-shell compounds were typically 4% too high (65 crystals), and static ones under 20 were 4% off (85, mostly measured at room temperature)."}, "notes": ["The indices and the reflectance, at normal incidence, hold well below the gap and above the vibrations, and the polarisability is by Clausius and Mossotti's relation. A single permittivity is a mean over directions, and the single index and the reflectance follow from the mean electronic permittivity. The principal indices are listed lowest first, and the birefringence is their spread.", "Tensors have x along a and y in the plane of a and b, and a Born tensor is that of the atom at its site's listed position, with a row for each direction of the field. An element's sites are numbered in the structure's order.", "The listed frequencies are harmonic, at Γ and transverse, with each degenerate set given once. Stability away from Γ wasn't calculated.", "The static permittivity is for a cell that keeps its shape, so it leaves out any part from a piezoelectric strain.", "The remaining notes are on the crystal's structure and ground state.", "The gap in r²SCAN is typically 20 to 30% too narrow, by our tests."], "structure": {"cell": {"a": 10.015, "b": 14.205, "c": 7.429}, "sites": [["Sr", "4a", 0.2391, 0, 0], ["Sr", "4b", 0, 0.3655, 0.25], ["Sr", "4b", 0, 0.6378, 0.25], ["Sr", "8c", 0.1333, 0.1284, 0.5633], ["B", "4a", 0.6298, 0, 0], ["B", "8c", 0.1971, 0.212, 0.971], ["O", "4a", 0.4909, 0, 0], ["O", "8c", 0.1178, 0.1471, 0.8852], ["O", "8c", 0.1459, 0.2994, 0.0135], ["O", "8c", 0.1703, 0.3097, 0.5105], ["O", "8c", 0.1957, 0.4997, 0.1624], ["Cl", "4b", 0, 0.0528, 0.25]], "relaxed_in": "r²SCAN", "starting_structure": "a measured one from the Crystallography Open Database"}, "values": {"static_permittivity": 9.55, "electronic_permittivity": 2.93, "ionic_permittivity": 6.62, "refractive_index": 1.71, "principal_refractive_indices": [1.702, 1.708, 1.725], "birefringence": 0.023, "reflectance_below_the_gap": 0.069, "electronic_polarisability_Å3_per_formula_unit": 24.7, "static_permittivity_tensor": [[8.87, 0, 0], [0, 11.0, 0], [0, 0, 8.8]], "electronic_permittivity_tensor": [[2.98, 0, 0], [0, 2.92, 0], [0, 0, 2.9]], "born_charges_e": [{"site": "Sr1", "mean": 2.54, "tensor": [[2.55, 0, 0], [0, 2.48, -0.21], [0, -0.2, 2.59]]}, {"site": "Sr2", "mean": 2.45, "tensor": [[2.41, 0, -0.22], [0, 2.28, 0], [-0.26, 0, 2.68]]}, {"site": "Sr3", "mean": 2.46, "tensor": [[2.35, 0, -0.04], [0, 2.4, 0], [-0.08, 0, 2.64]]}, {"site": "Sr4", "mean": 2.41, "tensor": [[2.58, 0.02, -0.05], [0.02, 2.32, 0.08], [-0.08, 0.04, 2.31]]}, {"site": "B1", "mean": 1.94, "tensor": [[2.47, 0, 0], [0, 0.76, -0.12], [0, -0.02, 2.59]]}, {"site": "B2", "mean": 1.97, "tensor": [[2.5, -0.23, 0.6], [-0.24, 2.53, 0.78], [0.66, 0.81, 0.89]]}, {"site": "O1", "mean": -1.92, "tensor": [[-2.54, 0, 0], [0, -1.5, 0.04], [0, 0.02, -1.71]]}, {"site": "O2", "mean": -1.92, "tensor": [[-1.96, -0.3, -0.35], [-0.34, -2.0, -0.38], [-0.36, -0.34, -1.8]]}, {"site": "O3", "mean": -1.89, "tensor": [[-1.88, 0.4, 0], [0.45, -2.39, -0.41], [0, -0.4, -1.4]]}, {"site": "O4", "mean": -1.86, "tensor": [[-2.45, 0.31, 0.34], [0.27, -1.79, 0.07], [0.36, 0.08, -1.36]]}, {"site": "O5", "mean": -1.86, "tensor": [[-1.85, 0.08, -0.36], [0.1, -1.37, 0.05], [-0.36, 0.01, -2.36]]}, {"site": "Cl", "mean": -1.17, "tensor": [[-1.11, 0, -0.13], [0, -1.03, 0], [-0.15, 0, -1.37]]}], "infrared_active_frequencies_cm-1": [66, 73, 76, 78, 83, 89, 91, 99, 104, 105, 109, 113, 124, 131, 133, 135, 146, 148, 150, 155, 160, 161, 168, 172, 173, 176, 177, 179, 182, 193, 194, 196, 202, 206, 217, 219, 219, 228, 231, 232, 237, 239, 245, 247, 255, 256, 260, 262, 264, 288, 301, 309, 327, 331, 581, 584, 586, 589, 595, 597, 598, 600, 603, 749, 759, 761, 768, 770, 916, 919, 920, 923, 1200, 1209, 1250, 1258, 1262, 1280, 1280, 1282, 1305], "permittivity_that_each_adds": [0.48, 0.01, 0.02, 0.03, 0.01, 0.2, 0.03, 0.02, 0.23, 0.08, 0.0, 0.11, 0.0, 0.1, 0.28, 0.06, 0.08, 0.19, 0.0, 0.07, 0.0, 0.0, 0.07, 0.11, 0.03, 0.06, 0.02, 0.01, 0.01, 0.42, 0.04, 1.3, 0.0, 0.58, 0.11, 0.34, 0.01, 0.15, 0.16, 0.04, 0.0, 0.16, 0.0, 0.04, 0.02, 0.03, 0.0, 0.0, 0.38, 0.01, 0.0, 0.11, 0.0, 0.0, 0.0, 0.0, 0.0, 0.0, 0.01, 0.0, 0.0, 0.01, 0.0, 0.02, 0.0, 0.0, 0.0, 0.03, 0.0, 0.0, 0.0, 0.0, 0.12, 0.0, 0.0, 0.01, 0.04, 0.02, 0.03, 0.02, 0.06], "other_optical_frequencies_cm-1": [97, 103, 117, 128, 140, 157, 176, 183, 201, 211, 227, 248, 260, 294, 303, 581, 601, 608, 749, 920, 928, 1194, 1222, 1295], "highest_polar_longitudinal_frequency_cm-1": 1357}, "ground_state": {"method": "r²SCAN", "program": "dft", "energy_above_hull_meV_per_atom": 0, "magnetic_order": "none"}, "notes_on_the_results": {"notes": ["Of the 6.62 that the ions add to the mean permittivity, 1.30 comes from the vibration at 196 cm⁻¹ (kinetic energy 67% O and 22% Sr) and 0.58 from that at 206 cm⁻¹ (67% O and 22% Sr). The lowest vibration that adds 0.1 or more is at 66 cm⁻¹ (52% Sr and 44% O), and adds 0.48. The polar vibrations' mean frequency, weighted by what each adds and taken over inverse squares, is 142 cm⁻¹.", "The lowest optical vibration's kinetic energy is 52% Sr and 44% O, and the highest one's 74% B and 26% O."]}, "run_times": {"this_property": ["r²SCAN DFPT Γ-point phonons, permittivity and Born charges with their ground state (36 atoms, 3×3×3 k-mesh, further k-points of its own for the field's response): 7.0 min on 16 vCPUs (Intel Xeon)."]}}